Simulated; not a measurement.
{"formula": "CaCu3Sn4O12", "space_group": "Im-3", "property": "effective masses", "method": {"name": "r²SCAN without spin–orbit coupling or phonons, as the bare bands' conductivity masses, averaged over each edge's carriers at 300 K", "program": "The DFT code and BoltzTraP2 26.3.1", "known_error": "We have no test on magnets or on bands as narrow as its electrons' and holes', whose masses depend strongly on the functional, and whose real carriers often hop as small polarons."}, "notes": ["The distance to the next band is the least at one k-point, among the states within 0.1 eV of the edge.", "A density-of-states mass is that of one band with both spins which would hold as many carriers.", "The moments are held in their order, which a real crystal may have lost at 300 K. Another order, even of nearly the same energy, can halve or double a heavy mass.", "The remaining notes are on the crystal's structure and ground state.", "r²SCAN can choose the wrong magnetic order, or give one to a crystal that really has none."], "caution": "Some of these results are doubtful; see the notes after them.", "structure": {"cell": {"a": 7.664}, "sites": [["Ca", "2a", 0, 0, 0], ["Cu", "6b", 0, 0.5, 0.5], ["Sn", "8c", 0.25, 0.25, 0.25], ["O", "24g", 0, 0.1707, 0.3075]], "relaxed_in": "r²SCAN", "starting_structure": "a calculated one from the Materials Project"}, "values": {"electron_mass_mₑ": 8.2, "electron_density_of_states_mass_mₑ": 14, "effective_density_of_conduction_states_at_300_K_per_cm3": 1.3e+21, "conduction_bottom_at": "N", "distance_to_the_next_conduction_band_of_its_spin_eV": 0.0, "distance_to_the_conduction_bottom_of_the_other_spin_eV": 0.02, "hole_mass_mₑ": 6.0, "hole_density_of_states_mass_mₑ": 7.5, "effective_density_of_valence_states_at_300_K_per_cm3": 5.2e+20, "valence_top_at": "Γ", "distance_to_the_next_valence_band_of_its_spin_eV": 0.0, "distance_to_the_valence_top_of_the_other_spin_eV": 0.5}, "ground_state": {"method": "r²SCAN", "program": "dft", "energy_above_hull_meV_per_atom": 34, "magnetic_order": "ferromagnetic"}, "notes_on_the_results": {"notes": ["Three bands of one spin meet at the valence top.", "HSE06 puts the conduction bottom at Γ, so the electrons' masses may differ from these.", "The gap of these bands, 1.73 eV, is well under HSE06's, 3.16, but HSE06 can overstate the gaps of such compounds, so either may be the nearer.", "The remaining notes are on the crystal's structure and ground state.", "Without a U, the gap in r²SCAN of a compound with moments on an open d shell can be several times too narrow."]}, "run_times": {"this_property": ["r²SCAN single point with band energies, 7 runs (20 atoms, 6×6×6 k-mesh, spin-polarised): from 10 s (bands at 16 k-points) to 57 s (bands at 320 k-points) on 16 vCPUs (AMD EPYC), summing to 3.0 min.", "BoltzTraP2, band interpolation and Boltzmann transport (20 atoms, 8 bands, 163 irreducible k-points): 10 s on 4 vCPUs (AMD EPYC).", "Together these used 48 vCPU-minutes."]}}